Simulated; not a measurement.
{"formula": "Sr8AsP3I4", "space_group": "R-3m", "property": "electric field gradients and quadrupole couplings", "method": {"name": "r²SCAN+rVV10", "program": "dft", "known_error": "In our tests on 74 crystals, 83 quadrupole couplings of various elements lay typically 10% from the measured ones, and within 25% four times in five, though small ones can be far off."}, "notes": ["The gradients are for atoms at rest. Vzz is the tensor's principal value of largest size. A coupling is the size of eQVzz/h, for the isotope's tabulated quadrupole moment Q (Stone, IAEA, INDC(NDS)-0833, 2021). A site's number counts its element's sites in the structure's order.", "Spin–orbit coupling is left out, which can move the gradients at and beside I. In our tests it moved some heavy elements' by next to nothing, and Bi's in Bi₂Se₃ by over half.", "The remaining notes are on the crystal's structure and ground state.", "The gap in r²SCAN+rVV10 is typically 20 to 30% too narrow, by our tests."], "caution": "Some of these results are doubtful; see the notes after them.", "structure": {"cell": {"a": 9.054, "c": 23.289}, "sites": [["Sr", "6c", 0, 0, 0.268], ["Sr", "18h", 0.165, 0.835, 0.601], ["As", "3a", 0, 0, 0], ["P", "9e", 0.5, 0, 0], ["I", "3b", 0, 0, 0.5], ["I", "9d", 0.5, 0, 0.5]], "relaxed_in": "r²SCAN+rVV10", "starting_structure": "a calculated one from the Alexandria database"}, "values": {"sites": {"Sr1": {"Vzz_1e21_V_per_m2": 3.36, "asymmetry": 0.0, "isotope": "87Sr", "quadrupole_coupling_size_MHz": 24.8, "highest_NQR_line_MHz": 4.13}, "Sr2": {"Vzz_1e21_V_per_m2": 3.3, "asymmetry": 0.11, "isotope": "87Sr", "quadrupole_coupling_size_MHz": 24.4, "highest_NQR_line_MHz": 4.06}, "As": {"Vzz_1e21_V_per_m2": 3.61, "asymmetry": 0.0, "isotope": "75As", "quadrupole_coupling_size_MHz": 27.2, "highest_NQR_line_MHz": 13.6}, "P": {"Vzz_1e21_V_per_m2": 1.5, "asymmetry": 0.2}, "I1": {"Vzz_1e21_V_per_m2": 2.24, "asymmetry": 0.0, "Vzz_axis": "along c", "isotope": "127I", "quadrupole_coupling_size_MHz": 37.3, "highest_NQR_line_MHz": 11.2}, "I2": {"Vzz_1e21_V_per_m2": 1.48, "asymmetry": 0.81, "Vzz_axis": "at 38° to its shortest bond (to Sr)", "isotope": "127I", "quadrupole_coupling_size_MHz": 24.6, "highest_NQR_line_MHz": 6.71}}}, "ground_state": {"method": "r²SCAN+rVV10", "program": "dft", "energy_above_hull_meV_per_atom": 1, "magnetic_order": "none"}, "notes_on_the_results": {"notes": ["By Löwdin's projections, I1's p orbital along the axis of Vzz holds 1.74 electrons, and the two across it 1.78 each on average; I2's p orbital along the axis of Vzz holds 1.75 electrons, and the two across it 1.78 each on average. These counts move charge from anions to cations, so they compare only between sites with like neighbours, and to about 0.03 electron. In our tests an imbalance of under 0.2 electron followed the gradient poorly.", "Where the asymmetry is near 1, Vzz's sign and axis say little."]}, "run_times": {"this_property": ["r²SCAN+rVV10 single point with electric field gradients (16 atoms, 4×4×4 k-mesh): 34 s on 4 vCPUs (AMD EPYC).", "r²SCAN+rVV10 single point (16 atoms, 4×4×4 k-mesh): 46 s on 4 vCPUs (AMD EPYC).", "Together these used 5.3 vCPU-minutes."]}}